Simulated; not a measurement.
{"material": "amorphous B₄₅N₄₅C₁₀ at 1.925 g/cm³", "nominal_atomic_percent": {"B": 45.0, "C": 10.0, "N": 45.0}, "how_its_cells_were_made": "Learned potentials (NEPs) cooled 6 melts of about 100 atoms (starting temperature 4100 to 4700 K) at 9.1 to 38 K/ps, at the stated density. Of several coolings of each, the amorphous one of lowest energy was annealed by the learned potential PET-MAD. The amorphous ones were 6 from NEP89. VASP, in r²SCAN+rVV10 without spin, then relaxed each glass's atoms at 0 K. Springs hindered gas molecules from forming while it was hot. The density is an input. So fast a quench leaves far more dangling bonds than a real film has, and the composition may really crystallise or unmix.", "cells": 6, "density": {"method": "It's an input.", "g_per_cm3": 1.93}, "pressure": {"method": "The static pressure at that density, in r²SCAN+rVV10 by our DFT code.", "known_error": "It was within 1.5 GPa of VASP's in 19 films. It depends on the quench, and isn't a prediction of a deposited film's stress.", "gpa": -1.5}, "thermal_conductivity": {"method": "Calculated by the harmonic theory of Allen and Feldman, in r²SCAN+rVV10 without spin, by our plane-wave PAW DFT code. That relaxed each cell's atoms again at its volume, to 0.003 eV/Å, and found its force constants by perturbation theory, at 500 eV and the k-point (¼, ¼, ¼). They were interpolated to 4×4×4 wavevectors, with the long-ranged forces of the Born charges. Those forces are left out in cells 3 and 4, and the levels there are smeared by 0.05 eV. A mode's diffusivity sums its couplings to the others by the heat flux, and we gave that sum's delta function a Gaussian's standard deviation of 2.3 to 2.4 meV, which is four spacings of the lower half of the modes. The modes have Bose–Einstein statistics, and the structure is frozen at every temperature. Anharmonicity, the long free paths of sound waves, any electrons' heat and a film's interfaces are left out.", "known_error": "It failed its check, and can read far too low. For 17 films of silicon nitride, silicon and carbon at room temperature, it gave a median 0.7 of the measured value, and 0.4 to 1.0 for eight in ten. It told them apart no better than one constant does. Hydrogenated silicon came out at a third of the measured value, and a bulk diamond-like carbon at under a tenth. Three carbon films read 0.8 to 1.5 at room temperature, and 0.4 to 0.9 at 100 K.", "numerical_tests": "In tests on ten networks' cells, more k-points moved the value at 300 K by 1% or less, and the Born charges' forces by up to 3%. Twice the atoms raised silicon's by 11%. VASP's force constants, with our own sum, agreed within about 1% in one cell.", "cautions": ["Some of these results are doubtful; see the notes after them."], "at_300_k_w_per_m_k": 1.32, "its_standard_error_over_the_cells": 0.03, "by_cell_at_300_k_w_per_m_k": {"1": 1.41, "2": 1.31, "3": 1.24, "4": 1.38, "5": 1.35, "6": 1.23}, "thermal_diffusivity_at_300_k_mm2_per_s": 0.795, "by_temperature_w_per_m_k": {"100 K": 0.373, "150 K": 0.626, "200 K": 0.881, "250 K": 1.12, "300 K": 1.32, "400 K": 1.64, "500 K": 1.86, "600 K": 2.01}, "notes_on_the_results": {"cautions": ["In cell 6, halving or doubling the Gaussian changes the value at 100 K by 11%.", "Cell 4: Its response to a field was very uneven, or off by over 10% by the program's estimate, so it was run again without the field."]}}, "minimum_thermal_conductivity": {"method": "Cahill and Pohl's formula, for comparison, with the speeds of sound from Voigt's averages of VASP's r²SCAN+rVV10 elastic constants. For those a learned potential proposed how the ions follow a strain.", "known_error": "For 17 films, the value at 300 K was a median 0.75 of the measured one, and 0.55 to 1.5 for eight in ten. It told them apart no better than one constant does.", "longitudinal_and_transverse_speeds_km_per_s": [9.56, 5.42], "at_300_k_w_per_m_k": 1.6, "at_high_temperature_w_per_m_k": 2.3}, "thermodynamics": {"method": "Our harmonic sums over the same r²SCAN+rVV10 modes of our DFT code, at constant volume.", "known_error": "They weren't checked against measurements. They leave out anharmonicity, expansion, the glass transition and the configurational entropy.", "heat_capacity_j_per_g_k": {"100 K": 0.207, "150 K": 0.37, "200 K": 0.542, "250 K": 0.709, "300 K": 0.864, "400 K": 1.13, "500 K": 1.33, "600 K": 1.48}, "vibrational_entropy_at_300_k_j_per_k_and_mole_of_atoms": 7.93, "zero_point_energy_mev_per_atom": 146.0}, "vibrations": {"method": "Our sums over the same harmonic r²SCAN+rVV10 modes and Allen–Feldman diffusivities of our DFT code, with the cells pooled. A participation ratio is 1 where all atoms share a mode's energy equally.", "known_error": "They weren't checked against measurements. In four cells of various glasses, VASP's wavenumbers agreed within about 5 cm⁻¹ (root mean square). So small a cell describes the lowest band poorly, and overstates a localised mode's participation ratio.", "columns": ["per cent of the modes", "their mean diffusivity in mm²/s", "per cent of the conductivity at 300 K", "their mean participation ratio at Γ", "per cent of the infrared intensity at Γ, by the Born charges of cells 1, 2, 5 and 6"], "by_wavenumber_per_cm": {"0 to 200": [7.8, 1.009, 22.3, 0.32, 0.2], "200 to 400": [13.5, 0.796, 26.7, 0.38, 0.5], "400 to 600": [16.0, 0.79, 23.2, 0.45, 1.5], "600 to 800": [19.4, 0.754, 18.5, 0.45, 4.0], "800 to 1000": [9.7, 0.828, 6.2, 0.37, 5.6], "1000 to 1200": [12.2, 0.36, 1.9, 0.31, 20.8], "1200 to 1400": [14.0, 0.31, 1.0, 0.3, 46.4], "1400 to 1600": [5.8, 0.274, 0.2, 0.2, 14.6], "1600 to 1800": [0.4, 0.029, 0.0, 0.03, 1.9], "1800 to 2000": [0.6, 0.039, 0.0, 0.02, 3.0], "2000 to 2200": [0.3, 0.004, 0.0, 0.02, 0.7], "2200 to 2400": [0.2, 0.02, 0.0, 0.02, 0.8]}}, "dielectric_response": {"method": "Perturbation theory in r²SCAN+rVV10 by our DFT code, on a shifted 2×2×2 mesh, with the ions' part from the harmonic modes at Γ. One soft mode can dominate that part in a cell, so these are medians over cells 1, 2, 5 and 6.", "known_error": "These weren't checked against measurements, and defect levels in a quenched cell's gap can inflate them. In 16 cells the electronic constant was a median 7% above that of a method in VASP, and the static one 11%.", "electronic_dielectric_constant": 3.95, "static_dielectric_constant": 5.8, "mean_born_charges_e": {"B": 2.02, "C": 0.02, "N": -2.02}}, "run_times": ["r²SCAN+rVV10 relaxation, perturbation theory with a field and Allen–Feldman sums in our DFT code, 5 runs (100 atoms): 467 to 572 s each on 16 vCPUs (AMD EPYC).", "r²SCAN+rVV10 relaxation, perturbation theory and Allen–Feldman sums in our DFT code, 2 runs (100 atoms): 406 to 453 s each on 16 vCPUs (AMD EPYC)."]}